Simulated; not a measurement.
{"formula": "BC20BrF14", "space_group": "P-1", "property": "relaxed structure and formation energy", "method": {"name": "r²SCAN+rVV10", "program": "dft", "known_error": "On crystals of molecules or chains in our tests, it missed measured formation enthalpies by 0.07 eV per atom and volumes by 3% on average; but in 131 F-rich crystals, r²SCAN+rVV10, mostly without a U, made every volume smaller than the measured one, by 6% on average. Its competing phases and elements may have used any of our builds. Put on one zero, their energies agreed within 0.13 meV per atom in nine of ten, but about one magnetic run in fifty ended in another state."}, "notes": ["A learned potential took the relaxation's first steps, and DFT finished it. No distortion of lower symmetry was looked for, except any that an order of spins or orbitals brings, so the crystal may be unstable against one.", "The hull is built from a list of measured and predicted phases of these elements, in the same method. Most of those were relaxed by a learned potential and then loosely by DFT, which in a few left the potential's cell as it was.", "The cohesive energy is relative to free atoms, and not to free molecules.", "A label such as C1 counts that element's sites, in the structure's order.", "Our list of phases has no other structure of this formula, so none was compared."], "caution": "Some of these results are doubtful; see the notes after them.", "structure": {"cell": {"a": 8.938, "b": 9.943, "c": 10.822, "alpha": 70.92, "beta": 79.24, "gamma": 86.48}, "sites": [["B", "2i", 0.1985, 0.1803, 0.0783], ["C", "2i", 0.0369, 0.7509, 0.9912], ["C", "2i", 0.0504, 0.8272, 0.5789], ["C", "2i", 0.0595, 0.7736, 0.8469], ["C", "2i", 0.0799, 0.1881, 0.2004], ["C", "2i", 0.0821, 0.1601, 0.3328], ["C", "2i", 0.1098, 0.2216, 0.9599], ["C", "2i", 0.1522, 0.3734, 0.7207], ["C", "2i", 0.1595, 0.7063, 0.0685], ["C", "2i", 0.1706, 0.2449, 0.8195], ["C", "2i", 0.1865, 0.7951, 0.6247], ["C", "2i", 0.1914, 0.7703, 0.7593], ["C", "2i", 0.1929, 0.7809, 0.1491], ["C", "2i", 0.2155, 0.3974, 0.5885], ["C", "2i", 0.2464, 0.5852, 0.0676], ["C", "2i", 0.2549, 0.1404, 0.7769], ["C", "2i", 0.301, 0.2918, 0.5503], ["C", "2i", 0.31, 0.7405, 0.2213], ["C", "2i", 0.3195, 0.1613, 0.6452], ["C", "2i", 0.3618, 0.541, 0.1411], ["C", "2i", 0.3941, 0.6196, 0.2176], ["Br", "2i", 0.4081, 0.1377, 0.0721], ["F", "2i", 0.0448, 0.8473, 0.4518], ["F", "2i", 0.077, 0.4814, 0.7527], ["F", "2i", 0.1139, 0.8978, 0.1551], ["F", "2i", 0.1979, 0.5235, 0.4979], ["F", "2i", 0.208, 0.1171, 0.3842], ["F", "2i", 0.2161, 0.506, -0.0034], ["F", "2i", 0.2707, 0.0121, 0.8652], ["F", "2i", 0.3139, 0.7851, 0.5437], ["F", "2i", 0.3276, 0.743, 0.7946], ["F", "2i", 0.3446, 0.8172, 0.2919], ["F", "2i", 0.365, 0.3163, 0.4242], ["F", "2i", 0.3973, 0.0577, 0.6095], ["F", "2i", 0.4424, 0.4253, 0.1378], ["F", "2i", 0.4925, 0.419, 0.7146]], "relaxed_in": "r²SCAN+rVV10", "before_relaxation": {"source": "a measured one from the Crystallography Open Database", "space_group": "P-1", "cell": {"a": 9.074, "b": 10.227, "c": 10.912, "alpha": 71.1, "beta": 79.25, "gamma": 84.76}, "sites": [["B", "2i", 0.1974, 0.1829, 0.0764], ["C", "2i", 0.0362, 0.7512, 0.9929], ["C", "2i", 0.0479, 0.8275, 0.5855], ["C", "2i", 0.0595, 0.7754, 0.8484], ["C", "2i", 0.0793, 0.1869, 0.1976], ["C", "2i", 0.082, 0.1605, 0.3283], ["C", "2i", 0.1087, 0.2255, 0.959], ["C", "2i", 0.1522, 0.3743, 0.7238], ["C", "2i", 0.1593, 0.7065, 0.07], ["C", "2i", 0.1687, 0.2482, 0.819], ["C", "2i", 0.1818, 0.7949, 0.6299], ["C", "2i", 0.1878, 0.7705, 0.7623], ["C", "2i", 0.1948, 0.7813, 0.146], ["C", "2i", 0.2134, 0.3966, 0.5932], ["C", "2i", 0.2438, 0.5861, 0.0726], ["C", "2i", 0.25, 0.1456, 0.7755], ["C", "2i", 0.2952, 0.2927, 0.5548], ["C", "2i", 0.3102, 0.7405, 0.2171], ["C", "2i", 0.3125, 0.1655, 0.646], ["C", "2i", 0.3588, 0.5428, 0.1437], ["C", "2i", 0.3918, 0.6212, 0.2159], ["Br", "2i", 0.4042, 0.1425, 0.0696], ["F", "2i", 0.0421, 0.8489, 0.4584], ["F", "2i", 0.0778, 0.4802, 0.7573], ["F", "2i", 0.1168, 0.8985, 0.1486], ["F", "2i", 0.1956, 0.5211, 0.5049], ["F", "2i", 0.2085, 0.1203, 0.3783], ["F", "2i", 0.2114, 0.507, 0.0047], ["F", "2i", 0.2657, 0.0195, 0.8622], ["F", "2i", 0.3074, 0.7851, 0.5482], ["F", "2i", 0.3226, 0.7412, 0.7986], ["F", "2i", 0.3449, 0.817, 0.2854], ["F", "2i", 0.3572, 0.3162, 0.4293], ["F", "2i", 0.3887, 0.0635, 0.6092], ["F", "2i", 0.4379, 0.427, 0.1427], ["F", "2i", 0.4951, 0.4186, 0.7161]]}}, "values": {"formation_energy_eV_per_atom": -0.694, "energy_above_hull_meV_per_atom": 418, "cohesive_energy_eV_per_atom": 5.54, "band_gap_eV": 1.99, "gap_is_direct": false, "least_direct_gap_eV": 2.02, "density_g_per_cm3": 2.22, "volume_Å3_per_atom": 12.4, "magnetic_order": "none", "dimensions_of_bonding": 0, "is_polar": false, "nearest_neighbours_Å": {"C–F": 1.32, "C–C": 1.37, "B–C": 1.55, "B–Br": 1.89}, "neighbours": {"B": "2 C at 1.55 and 1.56 Å (106° apart) and 1 Br at 1.89 Å", "C1, C3, C8 and C9": "3 C at 1.37 to 1.48 Å", "C2, C5, C7, C10, C11, C12, C13, C14, C15, C16, C17, C18, C19 and C20": "1 F at 1.32 to 1.34 Å and 2 C at 1.37 to 1.40 Å", "C4 and C6": "2 C at 1.37 to 1.46 Å and 1 B at 1.55 to 1.56 Å", "Br": "1 B at 1.89 Å", "F1, F2, F3, F4, F5, F6, F7, F8, F9, F10, F11, F12, F13 and F14": "1 C at 1.32 to 1.34 Å"}, "lowest_mixture_of_other_formulas": [{"formula": "C", "share_of_atoms": 0.479}, {"formula": "CF4", "space_group": "C2/c", "share_of_atoms": 0.382, "formation_energy_eV_per_atom": -2.036, "structure_is_from": "the Materials Project"}, {"formula": "BF3", "space_group": "P2_1/c", "share_of_atoms": 0.111, "formation_energy_eV_per_atom": -3.015, "structure_is_from": "the Materials Project"}, {"formula": "Br2", "share_of_atoms": 0.028}], "energy_above_that_mixture_meV_per_atom": 418}, "measured": ["Measured at 173 K: a = 9.074 Å, b = 10.227 Å, c = 10.912 Å, α = 71.10°, β = 79.25° and γ = 84.76° (Houghton et al., Chemical Communications, 2013; COD 7111830). The relaxed volume is 5.1% smaller. In the measured cell, the relaxed fractional coordinates put every atom within 0.10 Å of its measured place.", "Measured: volume 13.07 Å³/atom (173 K, diffraction)."], "notes_on_the_results": {"notes": ["Its volume ends 5% smaller than in the measured structure from which it began. The calculation leaves out thermal and zero-point expansion.", "The strongest bonds, judged by their lengths, form separate BC₂₀BrF₁₄ groups, and the shortest contact between those is F–F at 2.60 Å.", "The formation energy is relative to α-rhombohedral B, graphite, solid Br₂ and F₂ molecules.", "No moments survive from a start with parallel spins.", "The band gap is indirect, from the zone-boundary point k = (0, 0.5, 0.5) to the zone-boundary point k = (0.5, 0, 0). The least direct gap lies at the zone-boundary point k = (0.5, 0.5, 0.5). Here k is in the reciprocal axes of the conventional cell.", "In our tests on crystals of molecules, so narrow a gap in r²SCAN+rVV10 was typically 25 to 40% narrower than HSE06's, which may itself be too narrow."]}, "run_times": {"relaxation_and_ground_state": ["The learned potential PET-MAD, first guess at the structure, which DFT may not use (72 atoms): 38 s on 4 vCPUs (AMD EPYC).", "r²SCAN+rVV10 single point (72 atoms, 12 k-points, spin-polarised): 68 s on 4 vCPUs (Intel Xeon 6975P-C).", "r²SCAN+rVV10 relaxation, 3 runs (72 atoms): from 14 s (12 k-points, 2 steps) to 39 s (12 k-points, 11 steps) on 16 vCPUs (AMD EPYC), summing to 85 s.", "r²SCAN+rVV10 single point with band energies, 2 runs (72 atoms, 12 k-points): 34 s (bands at 59 k-points) and 35 s (bands at 95 k-points) on 16 vCPUs.", "Together these used 48 vCPU-minutes."]}}